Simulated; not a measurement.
{"material": "amorphous SiO₂/largely crystalline HfO₂ with an oxide layer of 50% Ca and 50% Y", "family": "dipole layers between amorphous silica and largely crystalline hafnia", "design": {"dopant": "Ca", "codopant": "Y", "share": 50}, "added_cations_1e14_per_cm2": {"Ca": 3.63, "Y": 3.63}, "method": "Learned potentials made this structure. NEP89 quenched the two films, and PET-MAD relaxed them, and then, with every mass set to 25 u, melted the middle of the stack at 5000 K, held it at 3200 K for 4.5 ps, cooled it to 1400 K in 9 ps and then to 100 K, and relaxed it. r²SCAN at 500 eV (PAW, Γ point, dipole correction) then relaxed it for up to 12 steps, towards 0.12 eV/Å. Atoms tagged 0 stayed where the potentials put them, and those tagged 2 moved as one body. The undoped stacks' and crystalline oxides' values were calculated beforehand in the DFT code, with the same PAW files. A threshold shift is the vacuum step of a blank, which is the same stack with a layer of HfO₂, less this stack's.", "check_against_measurements": "This method missed its check: for six elements, differences between mean shifts were 0.32 V off, where 0.25 was allowed and predicting no change gives 0.44. That supports a large change's direction, and not its size. The other quantities are unchecked. No measured shift was compared for Ca. Measured with Y alone, in other stacks: −0.14 V for 0.1 nm of its oxide, and −0.22 V for 0.7 nm (Zheng et al., IEEE Transactions on Electron Devices, 2022).", "limits": "There is no silicon channel, gate metal or fixed charge, and the layer was put at the interface by hand. The potentials have no explicit long-range electrostatics. PET-MAD's energies favour large dipoles more than r²SCAN's do, so it probably exaggerates differences between layers. The slab's free faces can set its gap. The melt's height is fixed by an assumed volume for each oxide, which the added thickness mostly repeats.", "note": "This is one small glass. Its step scatters from glass to glass by 0.6 to 1.2 V, depending on the layer, so only the mean of many is a prediction. A state's shares are as the DFT code divides it among the atoms, and another division would give other shares.", "zero_of_the_shifts": "The blank only adds HfO₂ to HfO₂, which should shift nothing, yet its vacuum step lies 0.26 ± 0.05 V from that of the stack with no layer, for an unknown cause. So the zero of these shifts is unsure by about that much, and those from the blank were mostly more negative than the measured ones.", "threshold_shift_of_all_cells_V": {"mean": -0.735, "standard_error": 0.08, "cells": 128, "mean_from_the_stack_with_no_layer": -0.47}, "r2SCAN": {"vacuum_step_hafnia_less_silica_eV": -2.277, "slab_gap_eV": 3.032, "highest_filled_state_shares": {"O": 0.95, "Si": 0.04, "Hf": 0.0, "Ca": 0.01, "Y": 0.0}, "lowest_empty_state_shares": {"O": 0.43, "Si": 0.0, "Hf": 0.57, "Ca": 0.0, "Y": 0.0}, "threshold_shift_V": 1.823, "largest_force_left_eV_per_angstrom": 0.094, "dopants": {"Ca": {"effective_coordination_number": 4.74, "oxygen_bond_angstrom": 2.319, "share_of_its_oxygens_on_Si": 0.68, "share_of_its_oxygens_on_Hf": 0.42}, "Y": {"effective_coordination_number": 5.06, "oxygen_bond_angstrom": 2.257, "share_of_its_oxygens_on_Si": 0.61, "share_of_its_oxygens_on_Hf": 0.48}}, "Si_O_Si_bridges": 39, "oxygens_on_one_Si": 18, "O_O_bonds": 0}, "structure_from_the_learned_potentials": {"cell_angstrom": [10.5, 10.5, 29.0], "elements": "O O Si Si Si O O O Si O O Si O O Si O Si O Si Si O O O O O Si O Si O O O O Si O Si Si O O Si O O O O Si O O O O O O Si O O Si O O O O O O Si O Si O Si Si O O O Si Si O O O O O O O Hf O O Hf O Hf O Hf Hf O Hf O Hf Hf O O Hf O O O Hf O O O O O O Hf O O Hf O O Hf O O Hf O Hf O Hf O Hf Hf Hf O Hf O Hf O O O Hf O O O O O O O O O Hf O O Hf O Ca O Ca O O Y Y Ca O Y Ca O O O O O Y", "tags": "111000111001100110111010000111100000001000100111101011110011111010111000221111211121221112211211222122211221112111112111122122111212121122111112111111111111111111", "positions_angstrom": [[5.802, 0.691, 11.085], [8.22, 1.035, 15.016], [6.914, 6.298, 10.45], [5.177, 0.056, 6.816], [10.236, 8.836, 7.202], [8.065, 0.122, 8.515], [5.802, 5.061, 10.383], [1.5, 2.586, 9.986], [7.284, 1.417, 13.734], [1.141, 4.42, 7.596], [4.697, 5.555, 5.635], [10.491, 2.577, 10.652], [9.625, 0.865, 17.17], [2.021, 5.082, 5.231], [1.091, 3.98, 6.029], [9.887, 4.061, 10.577], [8.812, 9.847, 12.505], [6.965, 6.523, 6.779], [9.257, 10.377, 9.584], [4.656, 8.005, 11.231], [1.252, 6.218, 9.558], [5.476, 10.496, 8.379], [7.843, 8.825, 13.245], [4.266, 1.364, 6.417], [8.49, 2.088, 6.786], [3.159, 6.142, 5.761], [2.283, 10.496, 5.445], [5.119, 1.029, 9.639], [7.628, 5.994, 11.864], [1.293, 0.095, 10.593], [4.881, 9.147, 12.399], [9.384, 10.019, 6.406], [2.674, 8.983, 5.959], [4.204, 9.258, 6.537], [2.622, 1.268, 6.429], [8.585, 3.684, 6.442], [8.774, 4.814, 7.623], [2.877, 6.382, 7.348], [2.087, 1.107, 9.626], [6.706, 0.15, 6.21], [2.934, 7.616, 5.077], [1.292, 8.655, 6.791], [6.908, 0.058, 17.065], [8.154, 0.487, 6.937], [1.854, 2.555, 5.851], [8.903, 9.534, 10.893], [3.295, 4.609, 9.252], [8.164, 0.886, 12.506], [4.594, 6.736, 12.321], [9.471, 7.399, 7.009], [4.874, 4.218, 9.341], [7.084, 4.106, 5.852], [5.859, 0.612, 13.804], [8.121, 1.029, 16.588], [5.26, 2.631, 9.401], [10.269, 9.835, 13.142], [10.009, 3.853, 5.596], [5.543, 4.683, 7.999], [3.504, 8.218, 10.224], [7.959, 6.586, 9.218], [4.96, 0.266, 12.436], [2.85, 6.829, 14.377], [1.584, 7.935, 13.892], [2.164, 1.002, 7.989], [3.743, 5.812, 13.343], [2.068, 5.464, 8.412], [9.653, 1.429, 9.843], [3.593, 0.841, 10.046], [0.128, 2.357, 12.253], [8.352, 6.4, 7.641], [6.032, 5.204, 6.525], [10.206, 9.215, 8.782], [9.369, 3.22, 22.278], [1.863, 10.08, 21.659], [7.464, 2.45, 17.21], [10.186, 6.488, 17.403], [5.38, 3.212, 19.236], [1.948, 3.116, 17.846], [3.305, 8.48, 22.108], [4.471, 5.177, 17.003], [10.105, 5.132, 20.253], [9.774, 5.74, 15.192], [9.947, 8.564, 23.923], [5.911, 3.613, 21.179], [1.894, 1.485, 23.584], [3.074, 1.444, 21.921], [5.492, 1.202, 18.203], [5.035, 5.608, 21.033], [4.143, 6.878, 16.08], [4.123, 3.262, 22.074], [8.68, 1.301, 22.074], [6.813, 8.513, 17.264], [8.593, 8.547, 16.619], [6.804, 4.636, 22.819], [5.915, 10.439, 21.022], [7.085, 1.11, 19.574], [9.76, 6.914, 22.037], [7.206, 7.627, 23.849], [5.931, 6.5, 22.898], [1.578, 1.484, 15.238], [9.874, 10.055, 21.783], [1.498, 3.436, 21.785], [1.974, 8.532, 23.738], [7.719, 4.128, 20.307], [2.525, 7.842, 16.929], [0.62, 6.806, 23.498], [1.717, 6.696, 21.799], [10.028, 3.259, 18.366], [5.716, 7.254, 19.866], [2.75, 4.598, 19.848], [1.886, 4.911, 23.807], [0.519, 2.403, 16.578], [7.41, 6.915, 18.636], [4.573, 2.407, 16.878], [8.305, 2.673, 19.085], [5.763, 7.951, 15.609], [8.713, 5.124, 22.039], [4.889, 7.537, 18.007], [1.005, 3.571, 19.757], [2.846, 4.721, 12.675], [0.507, 10.445, 20.021], [3.017, 5.057, 22.099], [0.505, 3.268, 23.479], [3.46, 8.157, 20.126], [8.376, 8.423, 22.444], [9.889, 1.303, 23.766], [3.274, 9.004, 18.33], [1.739, 1.619, 20.222], [6.688, 1.943, 21.913], [7.373, 10.217, 22.442], [3.791, 3.827, 18.172], [9.91, 5.094, 23.819], [7.821, 5.762, 15.02], [5.39, 8.272, 21.661], [7.436, 6.852, 21.305], [1.365, 7.439, 12.376], [3.935, 6.647, 23.159], [4.301, 10.404, 22.346], [4.896, 5.523, 14.475], [6.284, 9.182, 19.429], [9.405, 6.738, 19.136], [9.58, 1.478, 20.22], [10.213, 3.878, 15.696], [0.681, 10.153, 23.372], [10.052, 8.602, 19.384], [8.569, 4.005, 12.439], [7.024, 2.989, 13.775], [3.674, 0.614, 15.223], [6.116, 7.712, 10.584], [1.515, 9.994, 18.332], [0.208, 8.686, 16.811], [1.014, 5.28, 11.644], [1.37, 8.382, 10.298], [0.387, 7.499, 14.939], [1.356, 0.721, 12.997], [6.298, 4.08, 15.577], [4.407, 0.828, 19.942], [3.573, 0.928, 12.879], [10.151, 5.321, 13.344], [2.184, 9.362, 14.317], [4.38, 10.244, 17.302], [6.739, 7.126, 13.573]]}, "structure_after_r2SCAN": {"cell_angstrom": [10.5, 10.5, 29.0], "elements": "O O Si Si Si O O O Si O O Si O O Si O Si O Si Si O O O O O Si O Si O O O O Si O Si Si O O Si O O O O Si O O O O O O Si O O Si O O O O O O Si O Si O Si Si O O O Si Si O O O O O O O Hf O O Hf O Hf O Hf Hf O Hf O Hf Hf O O Hf O O O Hf O O O O O O Hf O O Hf O O Hf O O Hf O Hf O Hf O Hf Hf Hf O Hf O Hf O O O Hf O O O O O O O O O Hf O O Hf O Ca O Ca O O Y Y Ca O Y Ca O O O O O Y", "tags": "111000111001100110111010000111100000001000100111101011110011111010111000221111211121221112211211222122211221112111112111122122111212121122111112111111111111111111", "positions_angstrom": [[5.835, 0.693, 11.088], [8.284, 0.812, 15.007], [6.914, 6.263, 10.423], [5.177, 0.056, 6.816], [10.236, 8.836, 7.202], [8.065, 0.122, 8.515], [5.83, 4.999, 10.39], [1.531, 2.505, 10.027], [7.387, 1.242, 13.712], [1.141, 4.42, 7.596], [4.697, 5.555, 5.635], [10.532, 2.444, 10.715], [9.74, 0.545, 17.137], [2.021, 5.082, 5.231], [1.091, 3.98, 6.029], [9.935, 3.931, 10.623], [8.869, 9.663, 12.456], [6.965, 6.523, 6.779], [9.226, 10.308, 9.585], [4.649, 7.906, 11.258], [1.231, 6.174, 9.571], [5.476, 10.496, 8.379], [7.909, 8.694, 13.275], [4.266, 1.364, 6.417], [8.49, 2.088, 6.786], [3.159, 6.142, 5.761], [2.283, 10.496, 5.445], [5.129, 1.013, 9.642], [7.658, 5.969, 11.829], [1.334, 0.015, 10.594], [4.932, 9.082, 12.365], [9.384, 10.019, 6.406], [2.674, 8.983, 5.959], [4.204, 9.258, 6.537], [2.622, 1.268, 6.429], [8.585, 3.684, 6.442], [8.774, 4.814, 7.623], [2.877, 6.382, 7.348], [2.119, 1.034, 9.626], [6.706, 0.15, 6.21], [2.934, 7.616, 5.077], [1.292, 8.655, 6.791], [7.063, -0.288, 17.082], [8.154, 0.487, 6.937], [1.854, 2.555, 5.851], [8.841, 9.385, 10.838], [3.288, 4.61, 9.271], [8.267, 0.712, 12.493], [4.696, 6.66, 12.391], [9.471, 7.399, 7.009], [4.87, 4.204, 9.334], [7.084, 4.106, 5.852], [5.94, 0.487, 13.783], [8.232, 0.715, 16.573], [5.222, 2.613, 9.395], [10.376, 9.587, 12.967], [10.009, 3.853, 5.596], [5.543, 4.683, 7.999], [3.411, 8.068, 10.348], [7.969, 6.577, 9.216], [5.012, 0.194, 12.422], [2.981, 6.59, 14.423], [1.714, 7.68, 13.939], [2.164, 1.002, 7.989], [3.871, 5.632, 13.334], [2.068, 5.464, 8.412], [9.66, 1.324, 9.925], [3.62, 0.752, 10.059], [0.213, 2.21, 12.304], [8.352, 6.4, 7.641], [6.032, 5.204, 6.525], [10.206, 9.215, 8.782], [9.545, 2.799, 22.296], [2.039, 9.66, 21.677], [7.572, 2.113, 17.246], [10.362, 6.125, 17.43], [5.492, 2.824, 19.261], [2.077, 2.81, 17.84], [3.481, 8.06, 22.125], [4.645, 4.816, 16.992], [10.278, 4.737, 20.279], [9.889, 5.473, 15.161], [10.123, 8.143, 23.94], [6.083, 3.185, 21.197], [2.069, 1.065, 23.602], [3.25, 1.023, 21.939], [5.622, 0.839, 18.225], [5.226, 5.193, 21.059], [4.293, 6.544, 16.106], [4.298, 2.842, 22.091], [8.856, 0.881, 22.091], [6.968, 8.167, 17.302], [8.744, 8.163, 16.664], [6.98, 4.216, 22.836], [6.086, 10.023, 21.046], [7.215, 0.726, 19.605], [9.936, 6.494, 22.054], [7.382, 7.206, 23.867], [6.107, 6.08, 22.915], [1.684, 1.237, 15.244], [10.05, 9.635, 21.8], [1.674, 3.016, 21.802], [2.15, 8.111, 23.755], [7.887, 3.707, 20.322], [2.674, 7.477, 16.971], [0.796, 6.386, 23.515], [1.893, 6.275, 21.817], [10.181, 2.871, 18.413], [5.893, 6.843, 19.879], [2.926, 4.212, 19.878], [2.062, 4.491, 23.825], [0.615, 2.128, 16.575], [7.576, 6.518, 18.651], [4.677, 2.024, 16.904], [8.461, 2.262, 19.093], [5.89, 7.657, 15.655], [8.889, 4.703, 22.056], [5.054, 7.154, 18.035], [1.184, 3.192, 19.773], [2.999, 4.544, 12.633], [0.678, 10.052, 20.048], [3.193, 4.636, 22.116], [0.681, 2.848, 23.496], [3.624, 7.75, 20.156], [8.552, 8.003, 22.462], [10.065, 0.883, 23.784], [3.437, 8.618, 18.368], [1.902, 1.22, 20.236], [6.875, 1.536, 21.959], [7.549, 9.796, 22.46], [3.941, 3.468, 18.151], [10.086, 4.674, 23.836], [7.939, 5.518, 14.966], [5.566, 7.851, 21.678], [7.612, 6.441, 21.333], [1.486, 7.188, 12.432], [4.111, 6.227, 23.177], [4.477, 9.984, 22.363], [5.028, 5.292, 14.452], [6.466, 8.777, 19.454], [9.569, 6.342, 19.146], [9.724, 1.044, 20.23], [10.3, 3.614, 15.72], [0.857, 9.733, 23.39], [10.204, 8.206, 19.409], [8.565, 3.97, 12.388], [7.165, 2.816, 13.757], [3.757, 0.315, 15.235], [6.065, 7.643, 10.51], [1.676, 9.605, 18.373], [0.366, 8.33, 16.884], [1.157, 5.083, 11.588], [1.266, 8.293, 10.432], [0.512, 7.233, 14.975], [1.42, 0.547, 12.994], [6.438, 3.843, 15.556], [4.562, 0.419, 19.985], [3.627, 0.818, 12.92], [10.27, 5.101, 13.323], [2.265, 9.127, 14.358], [4.532, 9.866, 17.341], [6.831, 6.975, 13.601]]}, "run_times": ["melt and quench of 2 cells with the learned potential PET-MAD, 64 runs (162 atoms): 2,284 to 5,014 s each on 4 vCPUs (AMD EPYC, Intel Xeon).", "r²SCAN relaxation, 128 runs (162 atoms): 101 to 951 s each on 16 vCPUs (AMD EPYC, Intel Xeon).", "HSE06 single point, 4 runs (162 atoms): 421 to 576 s each on 16 vCPUs (AMD EPYC)."]}